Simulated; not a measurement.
{"step": "CH3C(O)2CHC(CH2)O* + O* → CH3C(O)2CHC(CH)O* + OH*", "face": "Ru(10-15)", "about": "Part of a network of reactions for the thermal atomic layer deposition of Ru on itself. The slab was cut from the crystal at rev-vdW-DF2's lattice (a = 2.711, c = 4.276 Å), and is 7.2 Å thick, with its lowest 50% of atoms held. It has narrow (0001) terraces, between steps of both close-packed sorts. In rev-vdW-DF2's tests of this slab with Cl, CO and an adatom, a finer k-mesh than the energies' moved an energy of adsorption by up to 0.01 eV (0.6%), a wider cell (where the site was the same) by 0.01 eV (0.6%), and more held layers by 0.13 eV (7.0%), where the percentages are of those energies' mean size.", "method": "Plane-wave PAW DFT in our DFT code. rev-vdW-DF2 made the structures and vibrations, from starts that learned potentials proposed, and r²SCAN+rVV10, optB88-vdW and RPBE are single points on those structures. optB88-vdW is close kin to rev-vdW-DF2, so their agreement shows little, and RPBE has no dispersion, so it binds large fragments too weakly. A star marks what is adsorbed. Each fragment is alone in its cell on a clean face, where a film that grows is crowded and rough. Energies are electronic, with no zero-point energy unless they say so. The slab is Ru80, with its lowest 40 atoms held, in a cell of 1.35 nm² by 25 Å, with a dipole correction. Its k-mesh is 2×2 shifted for structures and 3×3 for energies, which are extrapolated from a Gaussian smearing of 0.2 eV. Each energy had a search for lower electronic states. rev-vdW-DF2's also tested for a magnet, and the other methods have spin only where it found one. Wavenumbers are with the slab held still, so by the reduced mass the stretch of a bond to one of its atoms is too low, by up to about half where that atom is much the lighter. Reactants and products are each at their lowest found, and apart, from runs that aren't among those timed here. Atoms count as bonded within 1.22 times the sum of their covalent radii plus 0.1 Å, and hollows of different stacking aren't told apart.", "search": "The learned potential PET-MAD began 18 scans and 40 guesses with the bonds half made, and refined the lowest, which it also tried at 24 other places. Another learned potential climbed from 32 copies of the lowest tops. DFT tried 2 of the lowest paths, and a lower one may exist. Moves between sites and conformers are taken to be faster than the step. One calculator jumped between all these structures, which is the likely cause of any warning on its trajectory's energy.", "known_errors": ["Against 15 barriers of small molecules on Ru, Rh, Ir and NiAl, derived from measurements (three are those of functionals that match molecular beams, one of them RPBE), the mean absolute error was 0.41 eV (46% of the mean size) in rev-vdW-DF2, 0.50 (55%) in r²SCAN+rVV10, 0.35 (39%) in optB88-vdW and 0.16 (18%) in RPBE. On average rev-vdW-DF2 put the 7 from the gas 0.56 eV (77%) too low, the 5 splittings on the surface 0.29 eV (31%) too low and the 3 recombinations 0.28 eV (22%) too high. In rev-vdW-DF2, 29 differences between them of over 0.2 eV (0.87 on average) were 58% off, and 86% had the right sign. So rev-vdW-DF2 missed our pass mark (0.2 eV and 25%, with differences under 50% off and 85% right in sign). RPBE met it. Trends between faces are barely tested. No measured case had a halogen, a precursor or a large ligand, or was on Mo or a silicide.", "A random 162 steps were searched again on PET-MAD alone, about three times as hard and from another seed. In rev-vdW-DF2 its top was over 0.1 eV lower (about 14% of a typical barrier) in 24, and that much higher in 11. Only 10 of the lower ones were converged saddles that lead to the products, and those were at most 0.5 eV lower.", "As a test of the program alone, VASP made r²SCAN+rVV10 single points on the same structures for 1099 steps of smaller fragments without spin. Its barriers differed from our DFT code's by a mean 0.004 eV (0.6% of their mean size), and by at most 0.03."], "outcome": "The top is a saddle that was converged on DFT's forces, with a negative curvature along its mode. DFT relaxations from its two sides gave the structures before and after it. Those could stop at 0.05 eV/Å, so either may be a shelf and no true minimum.", "top_above_the_reactants_eV": {"rev-vdW-DF2": 1.86, "r²SCAN+rVV10": 1.96, "optB88-vdW": 1.91, "RPBE": 2.06, "range": "0.20 eV, 10% of their mean size (0.10 eV without RPBE)"}, "reaction_energy_eV": {"rev-vdW-DF2": 0.81, "r²SCAN+rVV10": 0.89, "optB88-vdW": 0.85, "RPBE": 0.66, "range": "0.23 eV, 29% of their mean size (0.08 eV without RPBE)", "signs": "agree"}, "rates": {"about": "By transition-state theory, at kT/h over the highest in free energy of the top and the two sides, with no tunnelling, diffusion or count of equivalent paths. Where two fragments meet, a constant is per site, and is to be multiplied by both coverages. The adsorbate's atoms vibrate harmonically on a rigid slab, with imaginary modes and those under 50 cm⁻¹ raised to that, which understates the entropy of what is loosely bound.", "°C": [200, 300, 400], "forward": {"rev-vdW-DF2_zero_point_change_to_the_top_eV": -0.18, "rev-vdW-DF2_prefactor_over_the_top_at_300_°C_per_s": "5.8e+12", "log10_rate_constant_per_s": {"rev-vdW-DF2": [-5.2, -2.0, 0.2], "r²SCAN+rVV10": [-6.2, -2.9, -0.5], "optB88-vdW": [-5.7, -2.5, -0.1], "RPBE": [-7.4, -3.8, -1.3], "range": [2.2, 1.8, 1.5], "range_without_RPBE": [1.0, 0.9, 0.7]}}, "backward": {"rev-vdW-DF2_zero_point_change_to_the_top_eV": -0.13, "rev-vdW-DF2_prefactor_over_the_top_at_300_°C_per_s": "1.5e+12", "log10_rate_constant_per_s": {"rev-vdW-DF2": [2.4, 4.1, 5.3], "r²SCAN+rVV10": [2.2, 3.9, 5.2], "optB88-vdW": [2.3, 4.0, 5.2], "RPBE": [-1.4, 1.0, 2.6], "range": [3.8, 3.1, 2.7], "range_without_RPBE": [0.2, 0.2, 0.1]}}}, "in_rev-vdW-DF2": {"apart": {"CH3C(O)2CHC(CH2)O*": "C to 1 Ru (×2); O to 1 Ru; O to 2 Ru (×2)", "O*": "O to 2 Ru", "CH3C(O)2CHC(CH)O*": "C to 2 Ru; O to 2 Ru; C to 1 Ru; O to 1 Ru (×2)", "OH*": "O to 2 Ru"}, "along_the_path": {"before": {"eV_against_the_top_on_the_structures_mesh": -1.15, "parting_C1–H2_Å": 1.09, "forming_H2–O15_Å": 2.3, "bonded": "C to 1 Ru (×2); O to 1 Ru; O to 2 Ru (×3)"}, "top": {"eV_against_the_top_on_the_structures_mesh": 0.0, "parting_C1–H2_Å": 1.56, "forming_H2–O15_Å": 1.13, "bonded": "C to 1 Ru (×2); O to 1 Ru; O to 2 Ru (×3)"}, "after": {"eV_against_the_top_on_the_structures_mesh": -0.31, "parting_C1–H2_Å": 2.38, "forming_H2–O15_Å": 0.99, "bonded": "C to 1 Ru (×3); O to 1 Ru; O to 2 Ru (×3)"}}, "at_the_top": {"bonds_to_the_slab_Å": {"C1–Ru(s)": [2.03], "O5–Ru(s)": [2.02], "C6–Ru(s)": [2.17], "O13–Ru(s)": [2.08, 2.14], "O14–Ru(s)": [2.04, 2.12], "O15–Ru(s)": [2.01, 2.06]}, "own_bonds_Å": {"C1–C4": 1.46, "C4–O5": 1.34, "C4–C6": 1.46, "C6–C8": 1.53, "C8–C9": 1.52, "C8–O13": 1.44, "C8–O14": 1.42}, "bader_charge_e": -2.29, "bader_charges_e": {"C1": -0.34, "C4": 0.54, "O5": -1.01, "C6": -0.13, "C8": 0.93, "C9": 0.03, "O13": -0.98, "O14": -0.99, "O15": -0.96}, "work_function_eV": {"clean": 4.87, "with_it": 4.71}, "d_band_centre_of_the_bonded_atoms_when_clean_eV": -1.44, "largest_move_of_a_slab_atom_Å": 0.12, "wavenumbers_cm-1": "1001i 125 162 183 219 231 243 254 289 330 356 382 436 458 480 490 511 528 563 590 628 650 687 774 801 870 896 941 1003 1037 1074 1103 1122 1154 1220 1298 1306 1345 1423 1424 2934 2938 3004 3013 3038", "structure_Å": "C1 0.00 0.00 1.26; H2 1.36 0.72 1.00; H3 -0.50 0.70 1.95; C4 -0.34 -1.40 1.46; O5 -1.61 -1.65 1.83; C6 0.52 -2.57 1.28; H7 0.16 -3.43 1.87; C8 2.04 -2.46 1.31; C9 2.61 -2.36 2.72; H10 2.34 -3.26 3.29; H11 3.71 -2.28 2.67; H12 2.21 -1.48 3.23; O13 2.58 -3.62 0.68; O14 2.41 -1.29 0.59; O15 2.03 1.53 0.59; Ru(s) -0.48 -0.07 -0.72; Ru(s) -2.49 -1.68 0.01; Ru(s) -0.18 -2.78 -0.76; Ru(s) 2.17 -3.90 -1.41; Ru(s) 4.49 -3.64 -0.15; Ru(s) 1.89 -1.19 -1.47; Ru(s) 4.27 -0.95 -0.17; Ru(s) 1.57 1.53 -1.42; Ru(s) 3.88 1.75 -0.15"}}, "run_times": ["a search for a fragment's poses with the learned potential PET-MAD (94 atoms): 884 s on 16 vCPUs (AMD EPYC).", "a search for a step's saddles with the learned potential PET-MAD (95 atoms): 564 s on 16 vCPUs (Intel Xeon).", "rev-vdW-DF2 search for a saddle and its ends in our DFT code, with the learned potential PET-MAD choosing the steps (95 atoms): 747 s on 16 vCPUs (AMD EPYC).", "rev-vdW-DF2 relaxation of a slab in our DFT code (80 atoms): 45 s on 16 vCPUs (AMD EPYC).", "rev-vdW-DF2 single point on a slab in our DFT code, with a search for lower electronic states, 3 runs (80 to 95 atoms): 31 to 1,076 s each on 16 vCPUs (AMD EPYC, Intel Xeon).", "r²SCAN+rVV10 single point on a slab in our DFT code, with a search for lower electronic states, 2 runs (80 to 95 atoms): 170 to 761 s each on 16 vCPUs (AMD EPYC, Intel Xeon).", "optB88-vdW single point on a slab in our DFT code, with a search for lower electronic states, 2 runs (80 to 95 atoms): 45 to 73 s each on 16 vCPUs (AMD EPYC).", "RPBE single point on a slab in our DFT code, with a search for lower electronic states, 2 runs (80 to 95 atoms): 39 to 64 s each on 16 vCPUs (AMD EPYC).", "searches for saddles and their ends with a learned potential, and not DFT (95 atoms): 23 s on one shared H100.", "rev-vdW-DF2 force constants of an adsorbate by finite differences in our DFT code, 3 runs (95 atoms): 1,071 to 2,077 s each on 16 vCPUs (AMD EPYC, Intel Xeon)."]}